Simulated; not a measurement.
{"series": "Crystals of M(C8H17N4)2 (C8H17N4 is CN(C)N=CC=N[N-]C(C)(C)C)", "what_changes": "the metal M, or the crystal's form", "about": "These values are gathered from the members' own records, and the series may have further members that aren't given here. A pair of members is compared in the methods that have both. The methods disagree on it if two put it in opposite orders, each by more than any stated margin, and it's otherwise too close to tell if one is within that margin. Signs are counted likewise. A percentage is null where the mean size is within the margin. Agreement between methods doesn't show that they're right.", "quantities": [{"quantity": "the static energy of sublimation, in kJ/mol", "methods_and_checks": ["Plane-wave PAW DFT in VASP 6.6.1, at 520 eV, without spin–orbit coupling. rev-vdW-DF2 relaxed the crystal, with its cell and in its starting symmetry unless a mode at Γ proved clearly unstable, and the free molecule. r²SCAN-D4, r²SCAN+rVV10 and, in all but the dearest crystals, PBE0-D4 are single points on those structures. The compound is taken to stay this crystal and to evaporate whole: melting, other crystal forms, the loss of a ligand and decomposition weren't calculated, so a value doesn't show that it can be sublimed. In a check against measurements, rev-vdW-DF2 met our marks for enthalpies and temperatures, but missed our mark for changes between like compounds. They're mostly halides, carbonyls, cyclopentadienyls and β-diketonates, with no amide or alkoxide. Some vibrations, single points and gases' shapes were redone after its first scores. On 69 measured crystals the enthalpy's mean error was 13% in rev-vdW-DF2, 13% in r²SCAN-D4, 19% in r²SCAN+rVV10 and 11% in PBE0-D4, with biases of +8%, +3%, +17% and +3%. Part of that is the measurements', as two of one compound differ by 13% on average, in the 39 that have several. In rev-vdW-DF2 the change between 92 like pairs was off by 14 kJ/mol (81% of its mean size), with the right sign in 40 of the 53 changes of 10 kJ/mol or more. On 29, the kelvins at which a measured pressure is reached were off by 8%, 12%, 8% and 12%, in that order of methods, and the pressures by a mean 1.0, 1.6, 1.0 and 1.7 powers of ten. For the 16 metal-organics, hypothetical packings included, log10 of the calculated pressure over the measured one averaged +1.2, +1.9, +0.1 and +2.4, and 9 M(acac)3's entropies of sublimation were 12 to 20% too high, which r²SCAN+rVV10's high enthalpies offset. Hypothetical packings were off by 24% in 25 enthalpies and 15% in 6 temperatures, in rev-vdW-DF2. The worst temperature, ZrBr4's, was off by -44%."], "members": [{"member": "Ni(C8H17N4)2 in P-1, COD 4333786", "rev-vdW-DF2": 137.0, "r²SCAN-D4": 124.7, "r²SCAN+rVV10": 144.9, "PBE0-D4": 116.1}, {"member": "Co(C8H17N4)2 in P-1, COD 4333787", "rev-vdW-DF2": 136.1, "r²SCAN-D4": 123.9, "r²SCAN+rVV10": 144.7, "PBE0-D4": 116.1}], "agreement": {"margin": 2.0, "all methods": {"on_each_member's_sign": {"agree": 2, "disagree": 0}, "on_each_pair's_order": {"agree": 0, "disagree": 0, "too_close_to_tell": 1}}, "r²SCAN-D4 against rev-vdW-DF2": {"on_each_member's_sign": {"agree": 2, "disagree": 0}, "on_each_pair's_order": {"agree": 0, "disagree": 0, "too_close_to_tell": 1}, "mean_difference": -12.2, "mean_absolute_difference_as_percent_of_the_mean_size": 9.0, "mean_absolute_difference_in_changes_between_members_as_percent_of_their_mean_size": null}, "r²SCAN+rVV10 against rev-vdW-DF2": {"on_each_member's_sign": {"agree": 2, "disagree": 0}, "on_each_pair's_order": {"agree": 0, "disagree": 0, "too_close_to_tell": 1}, "mean_difference": 8.25, "mean_absolute_difference_as_percent_of_the_mean_size": 6.0, "mean_absolute_difference_in_changes_between_members_as_percent_of_their_mean_size": null}, "PBE0-D4 against rev-vdW-DF2": {"on_each_member's_sign": {"agree": 2, "disagree": 0}, "on_each_pair's_order": {"agree": 0, "disagree": 0, "too_close_to_tell": 1}, "mean_difference": -20.5, "mean_absolute_difference_as_percent_of_the_mean_size": 15.0, "mean_absolute_difference_in_changes_between_members_as_percent_of_their_mean_size": null}}}]}